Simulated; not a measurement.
{"fragment": "Cl2", "formula": "Cl2", "face": "η₂-CuAl(001)", "about": "Part of a network of reactions for the thermal atomic layer deposition of CuAl on itself. The slab was cut from the crystal at rev-vdW-DF2's lattice (a = 12.064, b = 4.085, c = 6.914 Å), and is 11.3 Å thick, with its lowest 70% of atoms held and Al and Cu outermost. That cell is monoclinic, with β = 124.9°. In rev-vdW-DF2 it had the lowest surface energy of 43 endings of 6 low-index faces that aren't polar, each in its smallest cell, at chemical potentials midway between those of the film's equilibria with its two neighbouring solids. In rev-vdW-DF2's tests of this slab with Cl, CO and an adatom, a finer k-mesh than the energies' moved an energy of adsorption by up to 0.02 eV (1.6%), a wider cell (where the site was the same) by 0.01 eV (1.1%), and more held layers by 0.05 eV (3.6%), where the percentages are of those energies' mean size. The film is taken to be this form of the crystal, though it may grow in another, or be amorphous.", "method": "Plane-wave PAW DFT. rev-vdW-DF2 made the structures and vibrations, from starts that learned potentials proposed, and r²SCAN+rVV10, optB88-vdW and RPBE are single points on those structures. optB88-vdW is close kin to rev-vdW-DF2, so their agreement shows little, and RPBE has no dispersion, so it binds large fragments too weakly. A star marks what is adsorbed. Each fragment is alone in its cell on a clean face, where a film that grows is crowded and rough. Energies are electronic, with no zero-point energy unless they say so. The slab is Al60Cu55, with its lowest 80 atoms held, in a cell of 1.23 nm² by 27.5 Å, with a dipole correction. Its k-mesh is 2×2 shifted for structures and 3×3 shifted for energies, which are extrapolated from a Gaussian smearing of 0.2 eV. Each energy had a search for lower electronic states. rev-vdW-DF2's also tested for a magnet, and the other methods have spin only where it found one. Free molecules and solids were relaxed in rev-vdW-DF2 too, in cells and meshes of their own, and each method has one cutoff for them and the slab. Atoms count as bonded within 1.22 times the sum of their covalent radii plus 0.1 Å, and hollows of different stacking aren't told apart. Wavenumbers are with the slab held still, so by the reduced mass the stretch of a bond to one of its atoms is too low, by up to about half where that atom is much the lighter.", "search": "The learned potential PET-MAD relaxed 40 starts, which were made by docking it at random sites. Another learned potential relaxed 48 more starts. DFT relaxed 2 of the proposed structures.", "known_errors": ["Against 9 binding energies of H, O and small molecules on Ru, Rh and Ir, derived from measurements, the mean absolute error was 0.33 eV (29% of the mean size) in rev-vdW-DF2, 0.49 (43%) in r²SCAN+rVV10, 0.33 (29%) in optB88-vdW and 0.29 (25%) in RPBE. In rev-vdW-DF2, all of them were too strong. RPBE's error is mostly that of NH₃ and two alkanes, which it binds too weakly or not at all. In rev-vdW-DF2, 7 differences between them of over 0.2 eV (0.61 on average) were 25% off, and 100% had the right sign. So rev-vdW-DF2 missed our pass mark (0.2 eV and 25%, with differences under 50% off and 85% right in sign). Trends between faces are barely tested. No measured case had a halogen, a precursor or a large ligand, or was on Mo or a compound.", "A random 75 early fragments were searched again, about three times as hard and from another seed. In rev-vdW-DF2 that found a state over 0.1 eV lower (3% of a mean formation energy) in 6 of them, by at most 0.8 eV. The larger ones among them had had about 50 to 65 starts on PET-MAD, where later ones have 112."], "first_starts_that_became_something_else_on_PET-MAD": {"2 Cl*": 40}, "outcome": "No minimum was found in which it stays whole. In rev-vdW-DF2 the lowest of its starts relaxed to 2 Cl*.", "run_times": ["a search for a fragment's poses with the learned potential PET-MAD (117 atoms): 245 s on 16 vCPUs (AMD EPYC).", "relaxations with a learned potential, and not DFT (117 atoms): 9 s on one shared H100.", "rev-vdW-DF2 relaxation of a slab, 3 runs (115 to 117 atoms): 109 to 191 s each on 16 vCPUs (AMD EPYC, Intel Xeon).", "rev-vdW-DF2 single point on a slab, with a search for lower electronic states, 2 runs (115 atoms): 61 to 696 s each on 16 vCPUs (Intel Xeon).", "r²SCAN+rVV10 single point on a slab, with a search for lower electronic states (115 atoms): 171 s on 16 vCPUs (AMD EPYC).", "optB88-vdW single point on a slab, with a search for lower electronic states (115 atoms): 266 s on 16 vCPUs (Intel Xeon).", "RPBE single point on a slab, with a search for lower electronic states (115 atoms): 43 s on 16 vCPUs (AMD EPYC)."]}